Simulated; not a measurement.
{"formula": "Ag2AuF3", "space_group": "C2/m", "property": "relaxed structure and formation energy", "method": {"name": "r²SCAN", "program": "dft", "known_error": "On oxides and halides in our tests, it missed measured formation enthalpies by 0.07 eV per atom and volumes by 1% on average. Its competing phases and elements may have used one too. Put on one zero, their energies agreed within 0.13 meV per atom in nine of ten, but about one magnetic run in fifty ended in another state."}, "notes": ["The values with spin–orbit coupling rest on a further run, with no atom moved and the spins started along c. All the others leave it out.", "The hull is built from a list of measured and predicted phases of these elements, in the same method. Most of those were relaxed by a learned potential and then loosely by DFT, which in a few left the potential's cell as it was.", "In our tests the cohesive energies of 22 transition metals missed by 0.4 eV per atom on average, and a compound carries its elements' errors in proportion.", "The states at the Fermi level are averaged over about 0.1 eV.", "A label such as Ag1 counts that element's sites, in the structure's order.", "The formation energy is relative to fcc Ag, fcc Au and F₂ molecules.", "Our list of phases has no other structure of this formula, so none was compared.", "Without a U, r²SCAN can turn an insulating oxide or halide with moments into a metal.", "r²SCAN can give a metal moments that are too large, or that the real one lacks, and can choose the wrong order."], "caution": "Some of these results are doubtful; see the notes after them.", "values": {"formation_energy_eV_per_atom": -0.996, "energy_above_hull_meV_per_atom": 78, "cohesive_energy_eV_per_atom": 2.96, "band_gap_eV": 0.0, "states_at_fermi_level_per_eV_per_atom": 0.23, "unenhanced_sommerfeld_coefficient_mJ_per_K2_per_mol_of_atoms": 0.54, "density_g_per_cm3": 8.48, "volume_Å3_per_atom": 15.34, "magnetic_order": "ferromagnetic", "kind_of_order_is_decided_in_this_method": false, "net_moment_μB_per_formula_unit": 0.67, "formation_energy_with_spin_orbit_eV_per_atom": -0.991, "band_gap_with_spin_orbit_eV": 0.0, "states_at_fermi_level_with_spin_orbit_per_eV_per_atom": 0.29, "dimensions_of_bonding": 3, "is_polar": false, "nearest_neighbours_Å": {"Ag–F": 2.11, "Au–F": 2.12}, "neighbours": {"Ag1": "4 F (2 at 2.28, 1 at 2.47 and 1 at 2.62 Å) and 4 Au (2 at 2.81 and 2 at 2.83 Å)", "Ag2": "7 F (2 at 2.11 to 2.12 and 5 at 2.44 to 2.62 Å, the nearest two 168° apart)", "Au": "1 F at 2.12 Å, 1 Au at 2.63 Å and 4 Ag (2 at 2.81 and 2 at 2.83 Å)", "F1": "4 Ag (1 at 2.12, 2 at 2.44 and 1 at 2.47 Å)", "F2": "1 Au at 2.12 Å and 3 Ag (2 at 2.44 and 1 at 2.62 Å)", "F3": "4 Ag (1 at 2.11, 2 at 2.28 and 1 at 2.62 Å)"}, "shortest_distances_of_other_pairs_Å": {"Ag–Ag": 3.24}, "lowest_mixture_of_other_formulas": [{"formula": "AgF", "space_group": "P6_3/mmc", "share_of_atoms": 0.556, "formation_energy_eV_per_atom": -1.159, "structure_is_from": "our own calculations"}, {"formula": "AgAuF4", "space_group": "I4/mcm", "share_of_atoms": 0.333, "formation_energy_eV_per_atom": -1.29, "structure_is_from": "the Materials Project"}, {"formula": "Au", "share_of_atoms": 0.111}], "energy_above_that_mixture_meV_per_atom": 78}, "structure": {"cell": {"a": 13.009, "b": 3.242, "c": 9.466, "beta": 112.79}, "sites": [["Ag", "4i", 0.0162, 0, 0.3099], ["Ag", "4i", 0.3323, 0, 0.905], ["Au", "4i", 0.3909, 0, 0.4293], ["F", "4i", 0.1688, 0, 0.9031], ["F", "4i", 0.2157, 0, 0.3034], ["F", "4i", 0.4779, 0, 0.8565]], "relaxed_in": "r²SCAN", "before_relaxation": {"source": "a calculated one from the Alexandria database", "space_group": "C2/m", "cell": {"a": 13.501, "b": 3.425, "c": 9.321, "beta": 111.22}, "sites": [["Ag", "4i", 0.0087, 0, 0.3062], ["Ag", "4i", 0.323, 0, 0.8941], ["Au", "4i", 0.3946, 0, 0.4347], ["F", "4i", 0.1665, 0, 0.913], ["F", "4i", 0.227, 0, 0.3101], ["F", "4i", 0.4657, 0, 0.8429]]}}, "notes_on_the_results": {"notes": ["DFT reaches this structure both by itself and after a learned potential has taken the relaxation's first steps. No distortion of lower symmetry was looked for, except any that an order of spins or orbitals brings, so the crystal may be unstable against one.", "Through its 4 F, Ag1 shares edges with 4 Ag, and corners with 3 Ag (Ag–F–Ag 91 to 132°). Through its 7 F, Ag2 shares edges with 9 Ag, and a corner with 1 Ag. That count leaves out Au.", "The AgF in the mixture lies 20 meV per atom below a measured form, which is in space group Fm-3m (COD 9008598).", "The magnetic order is undecided, since the lowest states are too close to rank with confidence.", "Its electrons could fill whole bands, but these overlap the next by at least 0.94 eV."]}, "run_times": {"relaxation_and_ground_state": ["The learned potential PET-MAD, first guess at the structure, which DFT may not use (12 atoms): 11 s on 4 vCPUs (AMD EPYC).", "r²SCAN single point, 11 runs (12 atoms): from 9 s (108 k-points, light settings) to 27 s (108 k-points, spin-polarised, light settings) on 4 vCPUs (AMD EPYC), summing to 3.1 min.", "r²SCAN single point, 10 runs (spin-polarised): from 9 s (12 atoms, 144 k-points, light settings) to 55 s (48 atoms, 36 k-points, light settings) on 16 vCPUs (AMD EPYC), summing to 4.5 min.", "r²SCAN relaxation, 2 runs (12 atoms, spin-polarised): 23 s (90 k-points, 7 steps) and 42 s (225 k-points, 10 steps) on 16 vCPUs (AMD EPYC).", "r²SCAN single point with band energies (12 atoms, 588 k-points, bands at 314 k-points, spin-polarised): 44 s on 16 vCPUs (AMD EPYC).", "r²SCAN single point with density of states (12 atoms, 108 k-points, 864-point k-mesh for the density of states, spin-polarised): 16 s on 16 vCPUs (AMD EPYC).", "r²SCAN+SOC single point with density of states (12 atoms, 108 k-points, 864-point k-mesh for the density of states): 4.2 min on 16 vCPUs (AMD EPYC).", "Together these used 3.1 vCPU-hours."]}}